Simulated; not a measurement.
{"formula": "CsSF5", "space_group": "P2_1/m", "property": "effective masses", "method": {"name": "r²SCAN without spin–orbit coupling or phonons, as the bare bands' conductivity masses, averaged over each edge's carriers at 300 K", "program": "The DFT code and BoltzTraP2 26.3.1"}, "notes": ["A carrier's mass is the harmonic mean over directions.", "The distance to the next band is the least at one k-point, among the states within 0.1 eV of the edge.", "A density-of-states mass gives the effective density of states at 300 K, and can lie under the conductivity mass where a band isn't parabolic.", "Coordinates of k are in the reciprocal axes of the conventional cell.", "The remaining notes are on the crystal's structure and ground state.", "The gap of a halide in r²SCAN is typically 25 to 35% too narrow, by our tests."], "caution": "Some of these results are doubtful; see the notes after them.", "structure": {"cell": {"a": 5.216, "b": 6.44, "c": 8.11, "beta": 106.37}, "sites": [["Cs", "2e", 0.1769, 0.25, 0.2967], ["S", "2e", 0.3102, 0.25, 0.8122], ["F", "2e", 1.0001, 0.25, 0.7029], ["F", "4f", 0.2212, 0.0643, 0.9362], ["F", "4f", 0.3381, 0.0512, 0.6624]], "relaxed_in": "r²SCAN", "starting_structure": "a calculated one from the Alexandria database"}, "values": {"electron_mass_mₑ": 3.2, "electron_masses_by_direction_mₑ": {"along b": 2.1, "at 18° from the normal to the ab plane": 2.5, "at 18° from a": 16}, "electron_density_of_states_mass_mₑ": 4.3, "effective_density_of_conduction_states_at_300_K_per_cm3": 2.2e+20, "conduction_bottom_at": "zone-boundary point k = (0.5, 0, 0)", "distance_to_the_next_conduction_band_eV": 0.26, "hole_mass_mₑ": 15, "hole_masses_by_direction_mₑ": {"along b": 9.9, "at 3° from c": 15, "at 3° from the normal to the bc plane": 30}, "hole_density_of_states_mass_mₑ": 13, "effective_density_of_valence_states_at_300_K_per_cm3": 1.1e+21, "valence_top_at": "Γ", "distance_to_the_next_valence_band_eV": 0.0}, "ground_state": {"method": "r²SCAN", "program": "dft", "energy_above_hull_meV_per_atom": 0, "magnetic_order": "none"}, "notes_on_the_results": {"on_the_method": {"known_error": "We have no test on bands as narrow as its electrons' and holes', whose masses depend strongly on the functional, and whose real carriers often hop as small polarons."}}, "run_times": {"this_property": ["r²SCAN single point with band energies, 5 runs (14 atoms, 36 k-points): from 9 s (bands at 63 k-points) to 22 s (bands at 261 k-points) on 16 vCPUs (Intel Xeon), summing to 81 s.", "BoltzTraP2, band interpolation and Boltzmann transport (14 atoms, 4 bands, 579 irreducible k-points): 6 s on 4 vCPUs (AMD EPYC).", "Together these used 22 vCPU-minutes."]}}